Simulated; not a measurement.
{"formula": "GeAsSe", "space_group": "Pnna", "property": "a dopant's or impurity's charge states, levels and formation energy", "of": {"defect": "interstitial H"}, "series": ["Guests between the atoms in GeAsSe (Pnna)", "H between the atoms in different crystals"], "results": {"r²SCAN+rVV10": {"method": {"name": "r²SCAN+rVV10 supercell at one k-point, searched from several starting structures in PBEsol, corrected for its size, and set against HSE06's band edges, with the energies of the states that are stable or nearly so from a larger supercell of 96 atoms", "program": "VASP 6.6.1 for the supercells and the alignment of the band edges, and our DFT code for the host's permittivities, gap in HSE06 and competing phases, with our own scripts for the search, the relaxations and the size correction", "known_error": "As it's run here, 10 levels of interstitial hydrogen were 0.07 eV from measured ones on average, or 25% of their mean depth, and mostly too deep. The tests of the method as it's run here weren't blind: the calculation, and our rules for which values count, were refined after results on those cases had been seen, though nothing was fitted to them. With earlier builds and no larger supercell, a blind test passed our mark on hydrogen in eight semiconductors, whose depths were 0.07 eV from measured ones on average (17% of the mean depth). Formation energies were checked only for 8 interstitial 3d metals in Si, and were 0.43 eV (16%) from measured ones on average, and mostly too low.", "formation_energies": "They are VASP's, all shifted by under 0.01 eV, which is our DFT code's difference from it on single points at a charge of +1, each with its own elements. That is because VASP's PAW files here are lighter."}, "values": {"host_band_gap_in_HSE06_eV": 2.27, "stable_charges": [1, -1], "transition_levels": [{"charges": "+1/-1", "above_valence_band_eV": 1.61, "below_conduction_band_eV": 0.66}], "formation_energy_with_fermi_level_at_valence_band_top_eV": {"+1": 0.23, "0": 1.95, "-1": 3.45}, "formation_energy_with_fermi_level_in_mid_gap_eV": 1.36, "growth_for_these_energies": {"favours_the_defect": "most", "chemical_potentials_from_elements_at_0_K_eV": {"H": -0.71}, "in_equilibrium_with": ["H₂ gas at 1000 K and 1 bar"]}, "capture_of_a_carrier": {"charge_before": -1, "captures": "hole", "zero_phonon_line_eV": 1.5, "relaxation_energy_eV": 0.53, "mean_phonon_energy_meV": null, "huang_rhys_factor": null, "classical_barrier_to_nonradiative_capture_eV": null, "emission_peak_if_radiative_eV": 0.97, "emission_width_at_300_K_eV": 0.4}}, "bader_charges": {"method": "Bader's partition of r²SCAN+rVV10's density in our DFT code, on VASP's structures and spins, in units of e. They are usually much smaller than formal charges.", "by_the_cell's_charge": {"+1": {"guest": -0.17, "nearest_neighbours": [{"element": "As", "count": 1, "mean_charge": 0.07, "in_the_perfect_crystal": -0.15}]}, "−1": {"guest": -0.26, "nearest_neighbours": [{"element": "As", "count": 1, "mean_charge": 0.14, "in_the_perfect_crystal": -0.15}]}}}, "second_code": {"method": "Our DFT code repeated the stable states in r²SCAN+rVV10 as single points on VASP's structures and spins, with its own PAW files and its own energies of the elements. It then searched each for a lower electronic state, with the spin free and the atoms held. The structures, the band edges, any change in a larger supercell and any hydrogen-like estimate are taken from the first calculation, so those aren't checked.", "levels_above_valence_band": {"(+1/−1)": {"VASP_eV": 1.61, "dft_eV": 1.62, "difference_as_percent_of_the_gap": 0.3}}, "formation_energy_from_the_elements_in_mid_gap": {"VASP_eV": 0.66, "dft_eV": 0.65, "difference_as_percent": -0.3}, "search_by_charge": {"+1": "It found no state more than 0.05 eV lower.", "−1": "It found no state more than 0.05 eV lower."}}}, "HSE06": {"method": {"name": "HSE06 supercell at one k-point, with the atoms relaxed from where r²SCAN+rVV10 left them after a search in PBEsol, and corrected for its size, with r²SCAN+rVV10's changes of energy in a larger supercell of 96 atoms", "program": "Our DFT code, after the semilocal runs in VASP 6.6.1, with our own scripts for the search, the relaxations and the size correction", "known_error": "As it's run here, 10 levels of interstitial hydrogen were 0.06 eV from measured ones on average, or 23% of their mean depth. The tests of the method as it's run here weren't blind: the calculation, and our rules for which values count, were refined after results on those cases had been seen, though nothing was fitted to them. With an earlier build of VASP, no larger supercell and the atoms held, a blind test passed our mark on hydrogen in eight semiconductors, whose depths were 0.09 eV from measured ones on average (20% of the mean depth)."}, "values": {"host_band_gap_eV": 2.29, "stable_charges": [1, -1], "transition_levels": [{"charges": "+1/-1", "above_valence_band_eV": 1.68, "below_conduction_band_eV": 0.6}]}}, "DD-RSH-CAM": {"method": {"name": "DD-RSH-CAM supercell at one k-point, with the atoms relaxed from where r²SCAN+rVV10 left them after a search in PBEsol, and corrected for its size, with r²SCAN+rVV10's changes of energy in a larger supercell of 96 atoms", "program": "Our DFT code, after the semilocal runs in VASP 6.6.1, with our own scripts for the search, the relaxations and the size correction", "known_error": "As it's run here, 10 levels of interstitial hydrogen were 0.18 eV from measured ones on average, or 67% of their mean depth, and mostly too deep. We count that as a miss. The tests of the method as it's run here weren't blind: the calculation, and our rules for which values count, were refined after results on those cases had been seen, though nothing was fitted to them. With an earlier build of VASP, no larger supercell and the atoms held, a blind test passed our mark on hydrogen in eight semiconductors, whose depths were 0.13 eV from measured ones on average (29% of the mean depth)."}, "values": {"host_band_gap_eV": 2.46, "stable_charges": [1, -1], "transition_levels": [{"charges": "+1/-1", "above_valence_band_eV": 1.78, "below_conduction_band_eV": 0.68}]}}}, "agreement": "The functionals r²SCAN+rVV10, HSE06 and DD-RSH-CAM agree that this defect can turn positive (a donor level) or negative (an acceptor level), and that it is stable at a charge of +1 and −1. A level counts here however deep it is, and needn't dope the crystal. The one level that can be compared is (+1/−1): r²SCAN+rVV10, HSE06 and DD-RSH-CAM put it 71%, 73% and 72% of the way up their gaps, and differ by 2% of the gap. These results aren't independent: the hybrids start from r²SCAN+rVV10's structures and spins, or from each other's, and try no other charge, and r²SCAN+rVV10 takes HSE06's band edges.", "formation_energy_from_the_elements_in_mid_gap": {"about": "The guest comes from its element at 0 K, and any atom that it replaces returns to its own, so no compound limits their chemical potentials. The Fermi level is in the middle of HSE06's gap, and each method has its own lowest charge there. The elements have r²SCAN's structures and magnetic orders in each method, but for weak moments and moves worth under 0.05 eV, and any change that r²SCAN found in a larger supercell is added in each. Unless it's noted otherwise, the r²SCAN and rev-vdW-DF2 values are VASP's, shifted by our DFT code's difference from it on single points in r²SCAN. The HSE06 value comes from the same code and supercells as its levels, with no dispersion forces. The rev-vdW-DF2 value comes from single points in VASP on r²SCAN's structures and spins, at each charge within 0.5 eV of the lowest in r²SCAN. HSE06's and rev-vdW-DF2's formation energies haven't been checked against measurements.", "r²SCAN+rVV10": {"program": "VASP, shifted towards our DFT code", "charge": 1, "energy_eV": 0.65}, "HSE06": {"program": "our DFT code", "charge": 1, "energy_eV": 0.64, "by_charge_with_fermi_level_at_valence_band_top_eV": {"+1": -0.51, "−1": 2.86}}, "rev-vdW-DF2": {"program": "VASP, shifted towards our DFT code", "charge": 1, "energy_eV": 0.69}, "agreement": {"on_the_sign": "they agree", "spread_eV": 0.05, "spread_as_percent_of_the_mean_size": 8}}, "explaining_quantities": {"about": "These are for the first supercell, and the charges that came out stable, except those whose energy is only an estimate. Each functional relaxes from the last one's structure, and stops once it's predicted to gain under 8 meV more (16 in r²SCAN, after its first step), so distances may be a few hundredths of an Å off its own minimum, or still the last one's. One k-point can split bonds that should be equal, by as much as 6% for a soft centre in a narrow gap, and so a splitting of that size doesn't show a real distortion. A guest's move off its site may be false too. Orbitals are Kohn–Sham ones at the supercell's one k-point, which misses the band edges, and count from that functional's own valence-band top with no correction for the cell's charge, so they aren't transition levels. The nearest atoms needn't all be bonded.", "host_band_edges_on_r²SCAN+rVV10's_structure_with_the_mean_potentials_aligned": {"r²SCAN+rVV10": {"valence_band_top_eV": 0.0, "conduction_band_bottom_eV": 1.8}, "HSE06": {"valence_band_top_eV": -0.23, "conduction_band_bottom_eV": 2.04}}, "host_static_permittivity_in_r²SCAN_principal_values": [7.4, 12.0, 12.9], "r²SCAN+rVV10": {"moments_and_shares": "within VASP's atomic spheres", "by_charge": {"+1": {"nearest_atoms_Å": {"As": [1.5, 3.15, 3.16], "Se": [2.94]}, "largest_move_of_a_host_atom_Å": 0.43, "the_cell's_moment_μB": 0, "highest_filled_orbital": {"eV": -0.11, "percent_on_the_guest": 0}, "lowest_empty_orbital": {"eV": 1.88, "percent_on_the_guest": 0}}, "-1": {"nearest_atoms_Å": {"As": [1.57, 2.34, 2.69], "Ge": [2.78]}, "largest_move_of_a_host_atom_Å": 0.37, "the_cell's_moment_μB": 0, "highest_filled_orbital": {"eV": 0.66, "percent_on_the_guest": 7}, "lowest_empty_orbital": {"eV": 1.95, "percent_on_the_guest": 0}}}}, "HSE06": {"moments_and_shares": "Hirshfeld's and Voronoi's, in our DFT code", "by_charge": {"+1": {"nearest_atoms_Å": {"As": [1.51, 3.17, 3.18], "Se": [2.95]}, "largest_move_of_a_host_atom_Å": 0.45, "the_cell's_moment_μB": 0, "highest_filled_orbital": {"eV": -0.16, "percent_on_the_guest": 0}, "lowest_empty_orbital": {"eV": 2.38, "percent_on_the_guest": 1}}, "-1": {"nearest_atoms_Å": {"As": [1.56, 2.4, 2.75], "Ge": [2.74]}, "largest_move_of_a_host_atom_Å": 0.4, "the_cell's_moment_μB": 0, "highest_filled_orbital": {"eV": 0.69, "percent_on_the_guest": 8}, "lowest_empty_orbital": {"eV": 2.45, "percent_on_the_guest": 0}}}}, "DD-RSH-CAM": {"moments_and_shares": "Hirshfeld's and Voronoi's, in our DFT code", "by_charge": {"+1": {"nearest_atoms_Å": {"As": [1.51, 3.16, 3.17], "Se": [2.94]}, "largest_move_of_a_host_atom_Å": 0.45, "the_cell's_moment_μB": 0, "highest_filled_orbital": {"eV": -0.18, "percent_on_the_guest": 0}, "lowest_empty_orbital": {"eV": 2.54, "percent_on_the_guest": 1}}, "-1": {"nearest_atoms_Å": {"As": [1.56, 2.39, 2.74], "Ge": [2.75]}, "largest_move_of_a_host_atom_Å": 0.39, "the_cell's_moment_μB": 0, "highest_filled_orbital": {"eV": 0.7, "percent_on_the_guest": 8}, "lowest_empty_orbital": {"eV": 2.61, "percent_on_the_guest": 0}}}}}, "structure": {"host": {"relaxed_in": "r²SCAN+rVV10", "relaxed_by": "our DFT code", "cell": {"a": 5.086, "b": 10.189, "c": 11.909}, "sites": [["Ge", "4c", 0.25, 0, 0.2344], ["Ge", "4d", 0.7054, 0.25, 0.25], ["As", "8e", 0.0785, 0.5855, 0.8689], ["Se", "8e", 0.0714, 0.6565, 0.3899]], "starting_structure": "a measured one from the Crystallography Open Database"}, "defect_in_r²SCAN+rVV10": {"supercell_vectors_Å": [[10.172, 0.0, 0.0], [0.0, 10.189, 0.0], [0.0, 0.0, 11.909]], "the_16_nearest_atoms_from_the_guest_by_charge_Å": {"+1": [["As", -0.41, -0.49, 1.35], ["Se", -0.21, 2.22, -1.92], ["As", 2.24, -0.45, -2.18], ["As", 0.48, -2.2, -2.21], ["Se", 2.22, 2.19, 0.69], ["As", -2.12, -2.2, 0.93], ["Ge", -1.5, 1.41, 2.45], ["Ge", 1.55, -1.35, 2.64], ["As", -2.83, -0.46, -2.17], ["Se", -2.81, 2.25, 0.67], ["As", 3.06, -2.13, 0.87], ["Ge", 1.16, 1.23, -3.6], ["Ge", -1.17, -1.31, -3.8], ["Ge", 3.67, 1.3, 2.35], ["Ge", 1.34, 3.82, 2.16], ["Ge", -0.96, -3.83, 2.37]], "-1": [["As", -0.53, -1.28, 0.75], ["As", 0.1, 0.32, -2.32], ["As", -2.49, 0.16, 1.01], ["Ge", 1.04, -0.61, 2.5], ["As", 2.77, 0.15, 0.9], ["Se", 0.01, 2.82, 0.76], ["As", 1.81, -1.44, -2.22], ["Ge", -1.4, 1.83, 2.41], ["As", -3.22, -1.47, -2.15], ["Se", 0.08, 0.91, 4.04], ["Ge", -1.59, -0.65, -3.83], ["Se", -2.39, 2.85, -1.99], ["Se", 2.6, 2.88, -1.98], ["Ge", -1.6, -3.18, 2.56], ["Ge", 1.25, 1.95, -3.73], ["Se", -0.62, -4.15, -1.97]]}}}, "notes": {"on all the methods": ["Charges from +1 to −1 were calculated, in a supercell of 48 atoms whose images lie 10.2 Å apart. There, at one mean-value k-point, away from Γ, VASP relaxed 72 defect structures with PBEsol, and then, with r²SCAN+rVV10, the best at each charge that the defect held. A relaxation stops, often at its first step in the second functional, once it is predicted to gain under 4 meV more in the first or 8 meV in the second (16 after its first step), and that gain is counted. One that runs out of steps may have up to 50 meV left. The size correction (after Kumagai and Oba) uses a static permittivity of 7.4 to 12.9 by axis. Of the structures in PBEsol, 36 began from random places, at charges of +1, 0 and −1, and one of these came to no usable end. Where PBEsol left other forms near the best there, the lowest few were relaxed in r²SCAN+rVV10 too. Last, three in PBEsol began from the best structure of a nearby charge. That stage, with its finds carried to nearby charges, lowered the first supercell's own state by 0.14 eV at 0. Since the first supercell's size can decide between close structures, two more of them, at a charge of −1, were relaxed in r²SCAN+rVV10 in a larger one too. No clearly lower state came of that.", "Only its likeliest places and some random ones were calculated, so a lower one may have been missed.", "Only the nearest neighbours are listed, so longer bonds may be left out.", "Every value leaves out spin–orbit coupling, which in r²SCAN+rVV10 narrows the host's gap by 0.02 eV (1%).", "The host was relaxed with its symmetry kept. On a coarser k-mesh that both codes took, VASP's gap with the supercell's PAW files differs from our DFT code's in HSE06 by −0.019 eV (−0.8%), and in DD-RSH-CAM by −0.036 eV (−1.5%).", "DD-RSH-CAM's share of exact exchange comes from the electronic permittivity in r²SCAN, and wasn't made self-consistent. Fitted to the screening in the random-phase approximation on r²SCAN's bands, its inverse range is 1.19 Å⁻¹.", "The search can still miss a lower structure. In 91 settled defects of a random sample, twelve further random starting structures at each charge that they held lowered the least energy at some Fermi level by over 0.1 eV in 11, in r²SCAN's first supercell. The median of those falls was 0.4 eV (17% of the gap), and the largest 1.9 eV. Counting unstable charges too, 27 of 424 states fell by over 0.1 eV. This record's values include no such further random structures.", "At a charge of 0, the stage with random starts replaced the search's earlier state, for a gain of under 0.5 eV. That earlier state didn't go on to any larger supercell or hybrid, where it could be the lower. ", "To scale any error here, 0.1 eV is 4.4% of this crystal's gap in HSE06. The tests and other runs of ours that the methods' notes cite mostly used earlier builds of the programs."], "on r²SCAN+rVV10": ["Aligned by the mean electrostatic potential, HSE06's valence-band top lies 0.23 eV below r²SCAN+rVV10's, and its conduction-band bottom 0.24 eV above r²SCAN+rVV10's, whose gap is 1.80 eV with the supercell's settings. Unless it is said below, a deep level stays put while those edges move, so its depth changes by that edge's shift.", "With r²SCAN+rVV10, VASP also relaxed the states that are stable or nearly so in a larger supercell, of 96 atoms whose images lie 14.4 Å apart, and corrected them likewise. That changed their energies by −0.01 eV at +1, +0.01 eV at 0 and +0.08 eV at −1. The results include those changes, while the structures and the relaxation that follows a capture are the first cell's. Any other charge takes the change of the nearest one that was repeated. Counting from the valence-band top, the first cell alone gave (+1/−1) at 1.57 eV.", "The level (+1/−1) takes more than one electron at once (negative U), and there the charge 0 lies 0.11 eV higher.", "At a charge of +1, it has 1 As at 1.50 Å. At a charge of −1, it has 1 As at 1.57 Å.", "At a charge of −1 the defect can capture a hole from the valence-band top, which frees 1.50 eV. The atoms then rearrange, by 8.7 amu^½ Å in mass-weighted distance, and give 0.53 eV to phonons, so the emission peaks at 0.97 eV. Of that relaxation, 0.03 eV is the correction for the cell's size, mostly for the ions' polarisation beyond it. The motion and its forces are only those within the cell. An atom moves by 1.5 Å or more, even to the nearest copy of the final structure. Any error in HSE06's gap passes into these energies. This capture is at the level (0/−1), 1.50 eV above the valence-band top and 0.77 eV below the conduction-band bottom. That isn't among the levels above, since the state at a charge of 0 misses being stable by 0.11 eV where it comes nearest. In that state, with one unpaired electron and 50% of the atoms' spin on one As, it has 1 As at 1.58 Å. One pair of parabolas doesn't describe so long a move, so the phonons' energy, the Huang–Rhys factor and the barrier can't be trusted. In our tests of an earlier version of this method in GaN, emission peaks were 0.15 to 0.9 eV too low, or 4 to 26% of its gap.", "H₂ is taken as no richer than at 1000 K and 1 bar, and all else is at 0 K.", "The chemical potentials rest on energies at 0 K in r²SCAN+rVV10, by our DFT code, of the elements, the host and any competing phases, each relaxed within its symmetry and searched for lower magnetic states in small cells. Those phases were picked from lists of known and predicted crystals by earlier calculations and learned potentials' estimates, so one may have been missed. Unmeasured cells that seem to be only the host with a little of the guest weren't counted."], "on HSE06": ["Our DFT code then relaxed the perfect cell and three of the defect's structures in HSE06, on the same lattice but without dispersion forces. The perfect cell's atoms moved by up to 0.03 Å, which gained 0.04 eV, and the defect's structures were given the same moves beforehand. The valence-band top and the gap of 2.29 eV are HSE06's by our DFT code for the crystal's own cell, whose atoms were relaxed likewise, but on a k-mesh and with its symmetry kept. That widened the gap by 0.02 eV.", "At each structure's end our DFT code searched for a lower electronic state, with the net spin free. The atoms were held in that search, so it can miss a state that is lower only once they have moved. For the states that count it found none more than 0.03 eV lower.", "With r²SCAN+rVV10, VASP also relaxed the states that are stable or nearly so in a larger supercell, of 96 atoms whose images lie 14.4 Å apart, and corrected them likewise. That changed their energies by −0.01 eV at +1, +0.01 eV at 0 and +0.08 eV at −1. HSE06 wasn't run in that cell, and its energies at those charges are given the same changes. Any other charge takes the change of the nearest one that was repeated.", "As the Fermi level rises through the gap, the defect's charge goes from +1 to −1. (+1/−1) lies 1.68 eV above the valence-band top and 0.60 eV below the conduction-band bottom. It takes more than one electron at once (negative U), and there the charge 0 lies 0.19 eV higher.", "Counting from the valence-band top, the study from r²SCAN+rVV10's energies, in HSE06's gap of 2.27 eV on r²SCAN's structure, has (+1/−1) at 1.61 eV.", "At a charge of +1, it has 1 As at 1.51 Å. At a charge of −1, it has 1 As at 1.56 Å.", "The defect's own relaxation in HSE06 gained 0.01 eV at +1, 0.04 eV at 0 and 0.03 eV at −1.", "From H₂ gas at 1000 K and 1 bar, whatever else that would form, H⁺ costs 0.20 eV with the Fermi level at the valence-band top.", "The following capture's numbers are only for information, and aren't settled, since one of its two states isn't counted as stable. At a charge of −1 the defect can capture a hole from the valence-band top, which frees 1.49 eV. The atoms then rearrange, by 9.1 amu^½ Å in mass-weighted distance, and give 0.55 eV to phonons, so the emission peaks at 0.94 eV. Of that relaxation, 0.03 eV is the correction for the cell's size, mostly for the ions' polarisation beyond it. The motion and its forces are only those within the cell. An atom moves by 1.5 Å or more, even to the nearest copy of the final structure. By the forces that set off that motion, the phonons' mean energy is 16 meV, and so the Huang–Rhys factor is 35. That makes the band 0.22 eV wide at half its height in the cold, and 0.40 eV at 300 K. The two states' parabolas cross 0.40 eV up, which is the classical barrier to capture without light. Any error in HSE06's gap passes into these energies. This capture is at the level (0/−1), 1.49 eV above the valence-band top and 0.80 eV below the conduction-band bottom. That isn't among the levels above, since the state at a charge of 0 misses being stable by 0.19 eV where it comes nearest. In that state, with one unpaired electron and 51% of the atoms' spin on one As, it has 1 As at 1.55 Å."], "on DD-RSH-CAM": ["Our DFT code then relaxed the perfect cell and three of the defect's structures in DD-RSH-CAM, on the same lattice but without dispersion forces. The perfect cell's atoms moved by up to 0.02 Å, which gained 0.03 eV, and the defect's structures were given the same moves beforehand. The valence-band top and the gap of 2.46 eV are DD-RSH-CAM's by our DFT code for the crystal's own cell, whose atoms were relaxed likewise, but on a k-mesh and with its symmetry kept. That widened the gap by 0.01 eV. DD-RSH-CAM's share of exact exchange falls from 100% at short range to 12% at long range, which is the inverse of the crystal's electronic permittivity, and is half way between at 0.4 Å.", "At each structure's end our DFT code searched for a lower electronic state, with the net spin free. The atoms were held in that search, so it can miss a state that is lower only once they have moved. For the states that count it found none more than 0.03 eV lower.", "With r²SCAN+rVV10, VASP also relaxed the states that are stable or nearly so in a larger supercell, of 96 atoms whose images lie 14.4 Å apart, and corrected them likewise. That changed their energies by −0.01 eV at +1, +0.01 eV at 0 and +0.08 eV at −1. DD-RSH-CAM wasn't run in that cell, and its energies at those charges are given the same changes. Any other charge takes the change of the nearest one that was repeated.", "As the Fermi level rises through the gap, the defect's charge goes from +1 to −1. (+1/−1) lies 1.78 eV above the valence-band top and 0.68 eV below the conduction-band bottom. It takes more than one electron at once (negative U), and there the charge 0 lies 0.19 eV higher.", "Counting from the valence-band top, the study from r²SCAN+rVV10's energies, in HSE06's gap of 2.3 eV, has (+1/−1) at 1.61 eV. That puts (+1/−1) 0.66 eV below HSE06's conduction-band bottom.", "At a charge of +1, it has 1 As at 1.51 Å. At a charge of −1, it has 1 As at 1.56 Å.", "The defect's own relaxation in DD-RSH-CAM gained 0.01 eV at +1, 0.04 eV at 0 and 0.03 eV at −1.", "From H₂ gas at 1000 K and 1 bar, whatever else that would form, H⁺ costs 0.11 eV with the Fermi level at the valence-band top.", "The following capture's numbers are only for information, and aren't settled, since one of its two states isn't counted as stable. At a charge of −1 the defect can capture a hole from the valence-band top, which frees 1.58 eV. The atoms then rearrange, by 9.0 amu^½ Å in mass-weighted distance, and give 0.55 eV to phonons, so the emission peaks at 1.03 eV. Of that relaxation, 0.03 eV is the correction for the cell's size, mostly for the ions' polarisation beyond it. The motion and its forces are only those within the cell. An atom moves by 1.5 Å or more, even to the nearest copy of the final structure. By the forces that set off that motion, the phonons' mean energy is 16 meV, and so the Huang–Rhys factor is 34. That makes the band 0.22 eV wide at half its height in the cold, and 0.41 eV at 300 K. The two states' parabolas cross 0.48 eV up, which is the classical barrier to capture without light. Any error in DD-RSH-CAM's gap passes into these energies. This capture is at the level (0/−1), 1.58 eV above the valence-band top and 0.88 eV below the conduction-band bottom. That isn't among the levels above, since the state at a charge of 0 misses being stable by 0.19 eV where it comes nearest. In that state, with one unpaired electron and 51% of the atoms' spin on one As, it has 1 As at 1.55 Å."]}, "run_times": ["HSE06 single point, with a search for lower states, in our DFT code, 2 runs (48 to 49 atoms): 374 to 446 s each on 8 vCPUs (AMD EPYC).", "HSE06 relaxation, with a search for lower states, in our DFT code, 5 runs (48 to 49 atoms): 290 to 5,272 s each on 8 vCPUs (AMD EPYC, Intel Xeon).", "HSE06 band edges of the host in our DFT code, 2 runs (24 atoms): 61 to 111 s each on 16 vCPUs (AMD EPYC, Intel Xeon).", "HSE06 relaxation of the host's own cell in our DFT code (24 atoms): 262 s on 8 vCPUs (Intel Xeon).", "DD-RSH-CAM single point, with a search for lower states, in our DFT code, 2 runs (48 to 49 atoms): 402 to 605 s each on 8 vCPUs (AMD EPYC).", "DD-RSH-CAM relaxation, with a search for lower states, in our DFT code, 5 runs (48 to 49 atoms): 782 to 2,810 s each on 8 vCPUs (AMD EPYC, Intel Xeon).", "DD-RSH-CAM band edges of the host in our DFT code, 2 runs (24 atoms): 97 to 173 s each on 16 vCPUs (AMD EPYC).", "DD-RSH-CAM relaxation of the host's own cell in our DFT code (24 atoms): 362 s on 8 vCPUs (Intel Xeon).", "HSE06 single point of a reference in our DFT code (2 atoms): 5 s on 8 vCPUs (AMD EPYC).", "DD-RSH-CAM single point of a reference in our DFT code (2 atoms): 6 s on 8 vCPUs (AMD EPYC).", "r²SCAN+rVV10 single point, with a search for lower states, in our DFT code, 3 runs (48 to 49 atoms): 42 to 111 s each on 8 vCPUs (AMD EPYC, Intel Xeon).", "r²SCAN+rVV10 single point of a reference in our DFT code (2 atoms): 4 s on 8 vCPUs (AMD EPYC)."]}